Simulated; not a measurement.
{"material": "amorphous Zr₄₄La₂₂Al₂₀Hf₁₄ oxide", "nominal_atomic_percent": {"Al": 7.17, "Hf": 5.02, "La": 7.89, "O": 64.16, "Zr": 15.77}, "how_its_cells_were_made": "The learned potential PET-MAD-S 1.6 cooled 6 melts of about 100 atoms (starting temperature 3300 to 4400 K) at 74 to 97 K/ps, with its pressure corrected to DFT's, to 45% of their starting temperature, and then to 300 K in a few ps. VASP, in r²SCAN+rVV10 without spin, then relaxed each glass's atoms and volume at 0 K. Springs kept the hot anions from pairing. So fast a quench leaves more disorder than a real glass has, and the composition may really crystallise or unmix.", "cell": "Number 5 of 6. One cell's values scatter about the glass's.", "atoms_in_the_cell": {"Al": 7, "Hf": 5, "La": 9, "O": 64, "Zr": 15}, "structure": {"method": "A learned potential's quench, last relaxed in r²SCAN+rVV10 by our DFT code.", "cubic_cell_side_angstrom": 10.909, "positions_angstrom": {"Al": [[3.56, 7.32, 7.74], [8.23, 0.2, 9.94], [2.58, 5.28, 5.11], [3.79, 0.94, 1.8], [6.47, 7.2, 2.15], [2.99, 2.51, 3.67], [0.6, 2.86, 5.14]], "Hf": [[5.92, 2.59, 10.07], [10.67, 1.41, 8.25], [6.97, 1.74, 2.09], [8.29, 7.66, 8.95], [1.84, 6.15, 9.75]], "La": [[3.03, 8.11, 2.07], [4.7, 4.66, 2.21], [1.79, 10.68, 5.37], [9.21, 4.27, 10.51], [8.58, 4.83, 3.64], [0.43, 1.27, 2.01], [8.64, 1.43, 5.2], [5.74, 10.48, 7.75], [2.43, 10.35, 9.51]], "O": [[3.84, 4.19, 4.34], [2.56, 0.79, 3.22], [4.84, 3.7, 7.03], [1.09, 1.95, 6.65], [1.58, 7.99, 0.14], [0.43, 6.26, 8.13], [7.27, 8.68, 1.67], [4.64, 4.13, 10.82], [4.69, 8.46, 7.16], [3.87, 6.37, 9.19], [1.66, 1.71, 9.12], [5.35, 1.29, 0.78], [9.75, 6.39, 5.27], [9.89, 3.55, 5.35], [0.91, 3.19, 0.68], [0.65, 10.36, 7.82], [4.7, 9.93, 9.79], [6.58, 5.67, 1.25], [4.95, 7.01, 3.22], [1.82, 6.21, 3.77], [7.26, 3.63, 6.0], [7.44, 2.92, 0.57], [10.57, 6.68, 2.33], [6.55, 6.49, 5.95], [0.23, 5.69, 10.91], [6.44, 6.84, 8.73], [4.94, 1.64, 3.33], [0.06, 1.2, 4.45], [3.84, 9.27, 4.59], [7.01, 0.01, 3.35], [2.25, 4.27, 9.22], [9.35, 9.02, 4.12], [9.8, 0.93, 10.0], [6.73, 4.33, 9.31], [6.0, 0.99, 5.73], [9.85, 4.13, 1.95], [8.61, 5.67, 7.83], [10.2, 9.6, 1.27], [7.59, 0.07, 0.7], [1.29, 9.09, 3.21], [10.16, 8.48, 9.49], [9.0, 8.32, 7.12], [6.98, 1.18, 9.12], [10.15, 3.43, 8.34], [2.52, 0.76, 0.54], [3.37, 2.02, 5.4], [3.32, 2.81, 1.86], [1.36, 4.41, 6.02], [9.15, 0.73, 7.14], [4.17, 2.06, 9.25], [4.56, 10.13, 2.05], [6.46, 9.12, 5.22], [1.36, 3.34, 3.55], [3.46, 6.43, 6.16], [7.49, 9.48, 9.5], [3.43, 0.33, 7.38], [2.63, 5.61, 1.05], [0.94, 8.43, 5.81], [5.2, 7.72, 0.61], [8.98, 1.17, 2.58], [6.75, 3.3, 3.45], [7.6, 6.9, 3.53], [2.13, 8.04, 8.44], [8.72, 6.7, 10.66]], "Zr": [[5.42, 2.89, 5.25], [3.0, 2.33, 7.51], [10.47, 7.73, 0.47], [0.2, 8.42, 7.66], [8.65, 9.97, 2.4], [0.87, 4.91, 1.95], [8.16, 7.81, 5.3], [6.71, 4.98, 7.36], [4.95, 7.66, 5.26], [0.27, 7.68, 4.06], [5.24, 10.67, 4.19], [10.35, 4.91, 6.99], [5.55, 6.0, 10.3], [5.86, 9.77, 0.44], [2.68, 2.91, 10.65]]}}, "density": {"method": "The volume that VASP's r²SCAN+rVV10 gave after the learned potential's quench.", "known_error": "It was 4% from the measured density (root mean square) in 45 oxide glasses and dense films.", "g_per_cm3": 6.04}, "thermal_conductivity": {"method": "Calculated by the harmonic theory of Allen and Feldman, in r²SCAN+rVV10 without spin, by our plane-wave PAW DFT code. That relaxed the cell's atoms again at its volume, to 0.003 eV/Å, and found its force constants by perturbation theory, at 500 eV and Γ. They were interpolated to 4×4×4 wavevectors, with the long-ranged forces of the Born charges. A mode's diffusivity sums its couplings to the others by the heat flux, and we gave that sum's delta function a Gaussian's standard deviation of 1.1 meV, which is four spacings of the lower half of the modes. The modes have Bose–Einstein statistics, and the structure is frozen at every temperature. Anharmonicity, the long free paths of sound waves, any electrons' heat and a film's interfaces are left out.", "known_error": "It usually reads low, and it failed its check on films. For about 55 bulk oxide glasses at room temperature, it gave a median 0.8 of the measured value, and 0.65 to 1.1 for eight in ten. About a quarter of those were measured as diffusivities, which we multiplied by our own heat capacities. For 19 oxide and nitride films the median was 0.8 too, but that range was 0.5 to 1.6, and it predicted the changes between one laboratory's films no better than assuming none. In–Zn and In–Ga–Zn oxides read 0.45 to 0.75, and no oxide of Hf or Zr could be checked. Other temperatures are nearly unchecked, and the cold values can be much lower still, as Si₃N₄'s was at 100 K.", "at_300_k_w_per_m_k": 0.836, "along_x_y_and_z_at_300_k_w_per_m_k": [0.828, 0.768, 0.912], "by_temperature_w_per_m_k": {"100 K": 0.384, "150 K": 0.554, "200 K": 0.681, "250 K": 0.772, "300 K": 0.836, "400 K": 0.915, "500 K": 0.958, "600 K": 0.984}}, "dielectric_response": {"method": "Perturbation theory in r²SCAN+rVV10 by our DFT code, on a shifted 2×2×2 mesh, with the ions' part from the harmonic modes at Γ. One soft mode can dominate that part in a cell.", "known_error": "These weren't themselves checked against measurements. In 356 oxide cells both constants were a median 2% above those of a method in VASP, whose static constant erred by about 25% against measured oxides. That one was 1.6 to 1.8 times too high for five of nine films with much La or Zr, and only 0.4 to 0.6 of the four highest measured constants, those of Nb₂O₅, SrTa₂O₆, LaLuO₃ and a bismuth borate.", "electronic_dielectric_constant": 4.25, "static_dielectric_constant": 24.5, "mean_born_charges_e": {"Al": 2.95, "Hf": 4.98, "La": 4.23, "O": -2.49, "Zr": 5.05}}, "run_times": ["r²SCAN+rVV10 relaxation, perturbation theory with a field and Allen–Feldman sums in our DFT code (100 atoms): 786 s on 16 vCPUs (AMD EPYC)."]}